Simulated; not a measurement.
{"series": "Permittivity and gap: perovskite SrMO₃ with 1 La for Sr and 1 Na for Sr in 8 formula units, in the lowest arrangement found, stress-free", "what_changes": "M", "about": "These values are gathered from the members' own records, and the series may have further members that aren't given here. A pair of members is compared in the methods that have both. The methods disagree on it if two put it in opposite orders, each by more than any stated margin, and it's otherwise too close to tell if one is within that margin. Signs are counted likewise. A percentage is null where the mean size is within the margin. Agreement between methods doesn't show that they're right.", "quantities": [{"quantity": "1000 over the mean static permittivity", "methods_and_checks": [{"for": ["Hf", "Zr"], "about": "DFT in VASP at 0 K, in small ordered cells, from structures that the learned potential PET-MAD proposed. Each functional has its own relaxations. A ferroelectric cell's permittivity is that of one frozen domain. So a dopant or strain that makes it more polar can lower it here, and yet raise it at room temperature, by bringing the Curie point nearer. No such permittivity has a check against measurements. Of the checks against measurements that bear on such cells, r²SCAN+rVV10 passed 2 and missed 1, as the members' records say. It missed the check of changes with doping and alloying. A doped cell is one arrangement in one shape of cell, either of which can decide the sign of a change."}, {"for": ["Ti"], "about": "DFT in VASP at 0 K, in small ordered cells, from structures that the learned potential PET-MAD proposed. Each functional has its own relaxations. A ferroelectric cell's permittivity is that of one frozen domain. So a dopant or strain that makes it more polar can lower it here, and yet raise it at room temperature, by bringing the Curie point nearer. No such permittivity has a check against measurements. Of the checks against measurements that bear on such cells, r²SCAN+rVV10 passed 2 and missed 3, as the members' records say. It missed the check of changes with doping and alloying. A doped cell is one arrangement in one shape of cell, either of which can decide the sign of a change. Undoped SrTiO₃ is slightly ferroelectric here in r²SCAN+rVV10 and PBEsol, but not in the LDA, so a change that undoes this can raise its permittivity. The real crystal isn't polar even when cold, because of its ions' quantum motion, which is left out here."}], "members": [{"member": "Hf", "note": "By formal charges, its ions' shifts give a polarisation in µC/cm² of 4.5 in r²SCAN+rVV10, 5.3 in PBEsol and 5.7 in the LDA.", "r²SCAN+rVV10": 35.9, "PBEsol": 33.4, "LDA": 35.4}, {"member": "Ti", "note": "By formal charges, its ions' shifts give a polarisation in µC/cm² of 6.1 in r²SCAN+rVV10, 9.8 in PBEsol and 0 in the LDA. Its own record lists a doubt.", "r²SCAN+rVV10": 1.4, "PBEsol": 1.8, "LDA": 2.2}, {"member": "Zr", "note": "By formal charges, its ions' shifts give a polarisation in µC/cm² of 5.7 in r²SCAN+rVV10, 6.5 in PBEsol and 6.8 in the LDA. Its own record lists a doubt.", "r²SCAN+rVV10": 29.0, "PBEsol": 27.1, "LDA": 30.1}], "agreement": {"margin": 0.5, "all methods": {"on_each_member's_sign": {"agree": 3, "disagree": 0}, "on_each_pair's_order": {"agree": 3, "disagree": 0}}, "PBEsol against r²SCAN+rVV10": {"on_each_member's_sign": {"agree": 3, "disagree": 0}, "on_each_pair's_order": {"agree": 3, "disagree": 0}, "mean_difference": -1.33, "mean_absolute_difference_as_percent_of_the_mean_size": 7.2, "mean_absolute_difference_in_changes_between_members_as_percent_of_their_mean_size": 8.4}, "LDA against r²SCAN+rVV10": {"on_each_member's_sign": {"agree": 3, "disagree": 0}, "on_each_pair's_order": {"agree": 3, "disagree": 0}, "mean_difference": 0.467, "mean_absolute_difference_as_percent_of_the_mean_size": 3.6, "mean_absolute_difference_in_changes_between_members_as_percent_of_their_mean_size": 4.6}}}, {"quantity": "the permittivity between fields of ±1 MV/cm along the most polarisable axis", "methods_and_checks": [{"for": ["Hf", "Zr"], "about": "DFT in VASP at 0 K, in small ordered cells, from structures that the learned potential PET-MAD proposed. Each functional has its own relaxations. For such cells it has no check against measurements. A doped cell is one arrangement in one shape of cell, either of which can decide the sign of a change."}, {"for": ["Ti"], "about": "DFT in VASP at 0 K, in small ordered cells, from structures that the learned potential PET-MAD proposed. Each functional has its own relaxations. Of the checks against measurements that bear on such cells, r²SCAN+rVV10 passed none and missed 1, as the members' records say. A doped cell is one arrangement in one shape of cell, either of which can decide the sign of a change."}], "members": [{"member": "Hf", "r²SCAN+rVV10": 27.9, "PBEsol": 30.2, "LDA": 28.3}, {"member": "Ti", "note": "Its own record lists a doubt.", "r²SCAN+rVV10": 218.0, "PBEsol": 255.0, "LDA": 170.0}, {"member": "Zr", "note": "Its own record lists a doubt.", "r²SCAN+rVV10": 33.8, "PBEsol": 37.2, "LDA": 33.0}], "agreement": {"margin": 5.1, "all methods": {"on_each_member's_sign": {"agree": 3, "disagree": 0}, "on_each_pair's_order": {"agree": 2, "disagree": 0, "too_close_to_tell": 1}}, "PBEsol against r²SCAN+rVV10": {"on_each_member's_sign": {"agree": 3, "disagree": 0}, "on_each_pair's_order": {"agree": 3, "disagree": 0}, "mean_difference": 14.2, "mean_absolute_difference_as_percent_of_the_mean_size": 15.3, "mean_absolute_difference_in_changes_between_members_as_percent_of_their_mean_size": 18.3}, "LDA against r²SCAN+rVV10": {"on_each_member's_sign": {"agree": 3, "disagree": 0}, "on_each_pair's_order": {"agree": 2, "disagree": 0, "too_close_to_tell": 1}, "mean_difference": -16.1, "mean_absolute_difference_as_percent_of_the_mean_size": 17.6, "mean_absolute_difference_in_changes_between_members_as_percent_of_their_mean_size": 25.5}}}, {"quantity": "the gap, in eV", "methods_and_checks": ["DFT in VASP at 0 K, in small ordered cells, from structures that the learned potential PET-MAD proposed. Each functional has its own relaxations, but for the hybrids and any G₀W₀, which are on the r²SCAN+rVV10 structures. Of the checks against measurements that bear on such cells, HSE06 passed 1 and missed none, as the members' records say. A doped cell is one arrangement in one shape of cell, either of which can decide the sign of a change."], "members": [{"member": "Hf", "r²SCAN+rVV10": 4.84, "PBEsol": 4.26, "LDA": 4.23, "HSE06": 5.94, "dielectric-dependent hybrid": 6.45}, {"member": "Ti", "note": "Its own record lists a doubt.", "r²SCAN+rVV10": 2.45, "PBEsol": 2.09, "LDA": 2.07, "HSE06": 3.57, "dielectric-dependent hybrid": 3.48}, {"member": "Zr", "note": "Its own record lists a doubt.", "r²SCAN+rVV10": 4.37, "PBEsol": 3.84, "LDA": 3.88, "HSE06": 5.45, "dielectric-dependent hybrid": 5.86}], "agreement": {"margin": 0.02, "all methods": {"on_each_member's_sign": {"agree": 3, "disagree": 0}, "on_each_pair's_order": {"agree": 3, "disagree": 0}}, "PBEsol against r²SCAN+rVV10": {"on_each_member's_sign": {"agree": 3, "disagree": 0}, "on_each_pair's_order": {"agree": 3, "disagree": 0}, "mean_difference": -0.49, "mean_absolute_difference_as_percent_of_the_mean_size": 12.6, "mean_absolute_difference_in_changes_between_members_as_percent_of_their_mean_size": 9.2}, "LDA against r²SCAN+rVV10": {"on_each_member's_sign": {"agree": 3, "disagree": 0}, "on_each_pair's_order": {"agree": 3, "disagree": 0}, "mean_difference": -0.493, "mean_absolute_difference_as_percent_of_the_mean_size": 12.7, "mean_absolute_difference_in_changes_between_members_as_percent_of_their_mean_size": 9.6}, "HSE06 against r²SCAN+rVV10": {"on_each_member's_sign": {"agree": 3, "disagree": 0}, "on_each_pair's_order": {"agree": 3, "disagree": 0}, "mean_difference": 1.1, "mean_absolute_difference_as_percent_of_the_mean_size": 28.3, "mean_absolute_difference_in_changes_between_members_as_percent_of_their_mean_size": 1.7}, "dielectric-dependent hybrid against r²SCAN+rVV10": {"on_each_member's_sign": {"agree": 3, "disagree": 0}, "on_each_pair's_order": {"agree": 3, "disagree": 0}, "mean_difference": 1.38, "mean_absolute_difference_as_percent_of_the_mean_size": 35.4, "mean_absolute_difference_in_changes_between_members_as_percent_of_their_mean_size": 24.3}}}]}